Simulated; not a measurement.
{"film": "amorphous Ga–Zn oxide (Ga:Zn = 1:2)", "defect": "one added H", "method": "Plane-wave PAW DFT in VASP 6.6.1, with the potentials In_d, Ga_d_GW, Zn, O and H, at 450 eV, in a periodic amorphous cell of about 72 metal atoms, made self-consistent at the one k-point (¼, ¼, ¼). Each run begins with a rough one in PBEsol, which in a charged cell gives a BRMIX warning, as it starts from neutral atoms. Every run is a single point at a structure that r²SCAN relaxed in our DFT code, in a cell that a learned potential had quenched. A defect's structure is a minimum from a search about one site. It needn't be the lowest there, nor its charge the stable one. The cell has one defect for about 100 O, and a uniform background cancels any charge. Its O are matched to the perfect film's by the least movement, which also names any vacant site, and a distance from the defect is from the nearest of that site and its H. r²SCAN and LAK are meta-GGAs, and HSE06 is a screened hybrid. A quadrupole coupling, as NMR sees it, is C_Q = eQV_zz/h, where V_zz is the largest principal value in size of the electric field gradient at the nucleus, with the atoms at rest and no spin. η is that tensor's asymmetry, from 0 to 1, and near 1 the sign of C_Q means little. Q is 2.85783 for ²H, −25.58 for ¹⁷O, 772 for ¹¹⁵In, 107 for ⁷¹Ga and 122 for ⁶⁷Zn, in mb (Pyykkö, Mol. Phys. 116, 1328, 2018), the last good to 8%. The cores are frozen, so their polarisation is left out. The atoms described are any H, any hydroxyl's O, the nearest metal to any H on metal and, where electrons are trapped, the nearby metal or pair of metals whose spheres gain most s electrons in r²SCAN. Beside an H, those must also match the metals that hold the electrons in our DFT code. If that leaves no O or no metal, the most changed one is added, which is that within 4 Å whose 1s level the defect moves most, up or down. In, Ga and Zn count as bonded to O within 2.65, 2.35 and 2.5 Å, and to H within 2.45, 2.2 and 2.25, and H to O within 1.3.", "film's_making": "The film is modelled by 7 cubic, periodic and stoichiometric cells of 156 atoms, with no surface and no hydrogen of their own. A learned potential cooled each from a melt, at 30 K/ps from 1,900 to 700 K, at no pressure. Most compositions were cooled more slowly, but those like this one then tend to crystallise. 1 more of this film's cells was dropped for beginning to crystallise. r²SCAN relaxed the cells to zero pressure, though a cube keeps a shear stress of about 1 GPa, and aged them: it put a vacancy (neutral, and +2) or a proton at each O, or a hydride beside each metal atom, relaxed, undid that and relaxed again, and kept any form that was over 0.04 eV lower with no O–O or metal–metal bond. A wider search can still find lower ones. A sputtered or ALD film isn't made so, and its structure may differ.", "known_errors": "Against PySCF's r²SCAN with all electrons in 11 small molecules, the gradients at In, Ga and Zn were on average 10 to 12% too small with the usual potentials, and 2 to 4% with semicore ones, which free the next s and p shells. With either they were about 4% too small at O, and 3% too large at H. In four cells of amorphous InGaZnO₄, semicore potentials raised In's by 10%, Ga's by 9% and Zn's by 4%. No value here is corrected for that. In five defects' cells with the usual potentials, a cutoff of 600 eV or four k-points moved an element's in r²SCAN by under 1% on average. No larger cell was tried, and no second code has repeated a film.", "lab_check": "Against seven measured couplings of Zn, Ga and O in crystalline oxides and hydroxides, r²SCAN's median miss was 20%, which misses our bar of 15%, LAK's 20% and HSE06's 18%. r²SCAN's were 20 to 26% too small at three Ga, 43% at the one Zn, and up to 17% too large at three O. With semicore potentials, which we tried afterwards, its median miss was 18%. We found none at In or H, or in a film.", "series": "Quadrupole couplings: added H atoms in amorphous Ga–Zn oxide (Ga:Zn = 1:2)", "cell": {"name": "cell 1, site 154", "atoms_with_no_defect": "Ga24 Zn48 O84", "side_Å": 12.56, "film's_density_g/cm³": 5.14}, "charge": "−1", "hydrogen_is": "H on metal", "atoms_within_4_Å_of_the_defect_or_described_below,_by_their_numbers_in_this_cell,_xyz_in_Å": "H 156: 0.00 0.00 0.00; Zn 34: 0.56 1.50 -0.02; Zn 25: 1.29 -1.19 0.08; O 126: -2.07 0.76 -1.36; O 146: 1.19 1.53 1.91; O 135: 0.34 -2.56 -0.92; Zn 50: -0.75 1.17 2.48; O 133: 2.59 -0.63 -1.24; O 119: -2.51 0.53 1.61; O 101: 1.64 -1.76 1.93; O 141: 1.93 2.12 -1.33; Zn 41: -2.35 -1.08 -1.88; O 91: 0.51 0.50 -3.16; Ga 13: -3.03 1.36 0.05; Zn 69: -1.06 1.58 -2.76; O 121: -0.99 -2.65 1.80; O 154: -0.07 3.34 0.56; Ga 8: 2.20 0.61 -2.50; Ga 2: -1.02 -3.25 0.09; Zn 35: 2.69 0.42 2.51; O 111: -2.52 -2.77 -0.89; Ga 19: 0.23 -2.79 -2.72; Zn 38: -1.71 -1.50 3.24", "about_this_form": ["This form came from a search for H on metal, which usually isn't the lowest at this charge: in r²SCAN a hydroxyl beside a metal–metal bond is often lower.", "The film doesn't go back once this defect is undone, so its changes include a lasting rearrangement."], "nuclei": [{"nucleus": "²H of atom 156", "is": "an H on metal", "neighbours_(and_how_many_O_each_metal_has)": "Zn at 1.60 Å (3 O), Zn at 1.76 Å (3 O); nearest O at 2.60 and 2.72 Å", "C_Q_MHz": {"r²SCAN": 0.058, "LAK": 0.059, "HSE06": 0.059}, "η": {"r²SCAN": 0.54, "LAK": 0.54, "HSE06": 0.56}}, {"nucleus": "¹⁷O of atom 126", "is": "the most changed O within 4 Å", "neighbours_(and_how_many_O_each_metal_has)": "Ga at 1.81 Å (4 O), Zn at 1.91 Å (4 O), Zn at 1.93 Å (4 O)", "from_the_defect_Å": 2.6, "in_the_perfect_film": "Ga at 1.87 Å (4 O), Zn at 1.99 Å (4 O), Zn at 2.12 Å (4 O), Zn at 2.16 Å (4 O)", "moved_from_there_Å": 0.58, "in_the_perfect_film_in_r²SCAN": {"C_Q_MHz": 3.31, "η": 0.62}, "C_Q_MHz": {"r²SCAN": 6.29, "LAK": 5.96, "HSE06": 6.41}, "η": {"r²SCAN": 0.14, "LAK": 0.1, "HSE06": 0.17}}, {"nucleus": "⁶⁷Zn of atom 34", "is": "the nearest metal to an H on metal", "neighbours": "O at 2.00, 2.03 and 2.03 Å; H at 1.60 Å; nearest metal Zn at 2.79 Å", "from_the_defect_Å": 1.6, "in_the_perfect_film": "O at 1.94, 1.99, 2.00 and 2.16 Å; nearest metal Zn at 2.87 Å", "moved_from_there_Å": 0.39, "in_the_perfect_film_in_r²SCAN": {"C_Q_MHz": -12.2, "η": 0.43}, "C_Q_MHz": {"r²SCAN": 25.6, "LAK": 26.2, "HSE06": 26.5}, "η": {"r²SCAN": 0.67, "LAK": 0.68, "HSE06": 0.72}}], "other_atoms_within_4_Å": {"columns": "the atom (and its neighbours), its distance from the defect in Å, C_Q in MHz in the perfect film in r²SCAN, the same here in r²SCAN, LAK and HSE06, and η here in r²SCAN", "rows": ["Zn 25 (3 O and 1 H, was 4 O) 1.76 24.4 -14.9 -15.0 -15.4 0.90", "O 146 (GaZn3, was Zn4) 2.72 3.82 2.44 2.36 2.48 0.48", "O 135 (Ga2Zn) 2.74 4.77 4.93 4.52 5.13 0.69", "Zn 50 (4 O) 2.84 16.1 16.3 16.6 16.5 0.31", "O 133 (GaZn2) 2.93 4.88 4.69 4.40 4.81 0.55", "O 119 (GaZn2) 3.03 4.88 5.35 5.01 5.53 0.16", "O 101 (GaZn3) 3.08 -3.01 -3.14 -2.99 -3.27 0.52", "O 141 (GaZn3) 3.16 1.46 1.67 1.62 1.73 0.16", "Zn 41 (4 O) 3.20 5.0 -16.8 -16.9 -17.6 0.32", "O 91 (GaZn2) 3.24 4.07 4.26 3.93 4.47 0.85", "Ga 13 (4 O) 3.32 16.3 23.1 23.2 24.1 0.10", "Zn 69 (4 O) 3.35 -12.3 -19.6 -19.8 -20.7 0.77", "O 121 (Ga2Zn) 3.35 5.22 5.44 5.10 5.62 0.80", "O 154 (Ga2Zn) 3.39 5.01 4.49 4.25 4.61 0.33", "Ga 8 (4 O) 3.39 21.7 20.0 20.0 20.9 0.29", "Ga 2 (4 O) 3.41 -9.7 -9.6 -9.6 -10.0 0.22", "Zn 35 (6 O, was 5 O) 3.70 19.8 13.2 13.6 13.2 0.93", "O 111 (Ga2Zn) 3.84 6.06 6.17 5.76 6.37 0.34", "Ga 19 (4 O) 3.90 -18.6 -15.2 15.2 -15.9 1.00", "Zn 38 (4 O) 3.96 16.2 15.5 15.9 15.9 0.36"]}, "run_times": ["r²SCAN ground state, with core levels and field gradients, in VASP, 2 runs (156 to 157 atoms): 439 to 458 s each on 16 vCPUs (AMD EPYC).", "LAK ground state, with core levels and field gradients, in VASP (157 atoms): 522 s on 16 vCPUs (Intel Xeon).", "HSE06 ground state, with core levels and field gradients, in VASP (157 atoms): 2,481 s on 16 vCPUs (AMD EPYC)."]}